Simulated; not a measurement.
{"formula": "ScMn2BC", "space_group": "Cmcm", "property": "orbital make-up of the electronic states", "method": {"name": "r²SCAN, with Löwdin's projections of the states", "program": "our DFT code", "known_error": "In our tests on 61 crystals, our DFT code and VASP agreed within 0.05 eV on a centre and 1 point on a share nine times in ten, but another choice of orbitals often changes a share by 10 to 60% of itself, and typically moves a centre by 0.1 eV, or by 0.3 for an early metal's d and 0.7 for a metal's p."}, "notes": ["Our DFT code projects the states on free atoms' orbitals, made orthogonal by Löwdin's method, and our own script averages over energy, so counts and shares are approximate.", "A shell's centre is the mean energy of the middle 80% of its filled states, over all its element's atoms, and its marks are the means around their 10% and 90% points. Its count includes its share of the bonds, so a formally empty shell has one too.", "Energies are from the Fermi level, and states are counted down to −12 eV, or −17 for Sc 3d, B 2p and C 2p. A shell may have gaps between its marks, so its centre is a mean and needn't be a level. Weight in a distant band can pull a mark far out, and the centre too.", "Densities of states are of both spins, and are converged to about 5%, except beside narrow peaks and in dips. Those at the Fermi level are averaged over about 0.1 eV, so beside a steep edge they take in its tail.", "The rest of the states lies in shells that aren't named, such as most elements' outer s, or in no orbital, as between the atoms. Most metals' empty p shells aren't projected on, so their neighbours' counts and shares take in part of that weight.", "The d shell of Sc is wide enough to take in part of the neighbours' states, so its weight in the filled states and at the Fermi level can be too high.", "The remaining notes are on the crystal's structure and ground state.", "r²SCAN can give a metal moments that are too large, or that the real one lacks, and can choose the wrong order."], "caution": "The crystal's structure or ground state is in some doubt; see the notes after the results.", "structure": {"cell": {"a": 3.287, "b": 10.073, "c": 6.575}, "sites": [["Sc", "4c", 0, 0.4586, 0.25], ["Mn", "8f", 0, 0.1764, 0.0627], ["B", "4c", 0, 0.7373, 0.25], ["C", "4a", 0, 0, 0]], "relaxed_in": "r²SCAN", "starting_structure": "a calculated one from the Alexandria database"}, "values": {"filled_shells": {"Sc 3d": {"electrons_per_atom": 1.8, "centre_eV": null, "lower_mark_eV": null, "upper_mark_eV": -0.5}, "Mn 3d": {"electrons_per_atom": 5.8, "centre_eV": -2.63, "lower_mark_eV": -4.9, "upper_mark_eV": -0.6}, "B 2p": {"electrons_per_atom": 2.7, "centre_eV": -3.42, "lower_mark_eV": -5.2, "upper_mark_eV": -1.2}, "C 2p": {"electrons_per_atom": 3.4, "centre_eV": -3.54, "lower_mark_eV": -5.1, "upper_mark_eV": -1.3}}, "states_at_the_fermi_level_per_eV_per_atom": 0.41, "mean_states_per_eV_per_atom_in_ranges_from_the_fermi_level": {"−1.5 to 0 eV": 0.57, "−0.3 to 0 eV": 0.47, "0 to 0.3 eV": 0.31, "0 to 1.5 eV": 0.56}, "shares_at_the_fermi_level_percent": {"Mn 3d": 66, "Sc 3d": 12, "B 2p": 10, "C 2p": 7, "the rest": 6}, "states_at_the_fermi_level_per_eV_per_atom_of_its_element": {"Sc 3d": 0.25, "Mn 3d": 0.67, "B 2p": 0.2, "C 2p": 0.14}}, "ground_state": {"method": "r²SCAN", "program": "our DFT code", "energy_above_hull_meV_per_atom": 43, "magnetic_order": "antiferromagnetic", "kind_of_order_is_decided_in_this_method": false}, "notes_on_the_results": {"notes": ["Part of Sc 3d lies far down, among the s bands, which pull its lower mark down to −8.4 eV, and can pull its centre too, which comes out at −2.80 eV, so neither is given as a value.", "Within 1.5 eV of the Fermi level the density of states, per eV and atom and averaged over about 0.1 eV, is highest (0.94) at +0.95 eV. Within 1.5 eV of the Fermi level it is lowest (0.28) at +0.25 eV.", "The remaining notes are on the crystal's structure and ground state.", "The magnetic order is undecided, since the lowest states are too close to rank with confidence."]}, "run_times": {"this_property": ["Our DFT code, r²SCAN single point with density of states (10 atoms, 726 k-points, 4,410-point k-mesh for the density of states, spin-polarised): 2.3 min on 16 vCPUs (AMD EPYC)."]}}